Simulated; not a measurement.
{"formula": "LuTa3O9", "space_group": "P2_1/m", "property": "Seebeck coefficient against doping and temperature", "of": {"carriers": "electrons"}, "method": {"name": "Boltzmann equation at a constant relaxation time, on HSE06's bands with spin–orbit coupling, as our own script fitted them to its levels and r²SCAN's", "program": "The DFT code and BoltzTraP2 26.3.1", "known_error": "In our only tests with gaps over 1 eV in r²SCAN, on three oxides and TiCoSb, whose gaps reach 2.2 eV, it fell short of all 14 measured coefficients, typically by a third. Our checks add no k-points between the lines that a note describes, so a value can occasionally be off by several times what they show, above all where many bands cross near an edge, as in a supercell."}, "notes": ["Each mass is that of one parabolic band with as many electrons and the same conductivity or Seebeck coefficient.", "The values without an axis are for grains of all orientations side by side. In so low a symmetry the axes are the conductivity's principal ones, which are found anew at each doping and temperature.", "While one sign of carrier conducts, the coefficient depends on how the relaxation time changes with energy, and not on its length. The second set of values has scattering in proportion to the density of states, which in doped crystals missed measurements by more, nearly always falling short, and sometimes had the wrong sign.", "The highest power factor is sought among the dopings of 10¹⁷ to 10²¹ per cm³ that give the coefficient the carriers' own sign, and leave the Fermi level within 0.5 eV of the gap.", "Doping only moves the Fermi level in the static crystal's bands, which is crude at 10²¹ per cm³. Phonon drag and polarons are left out, and whether the crystal can be so doped or so heated isn't calculated.", "The remaining notes are on the crystal's structure and ground state.", "In a wide-gap oxide of Ti, V, Nb, Ta, Mo or W, the gap in r²SCAN is typically 0 to 15% below the measured edge of absorption, by our tests."], "caution": "The crystal's structure or ground state is in some doubt; see the notes after the results.", "values": {"net_doping_per_cm3": [1e+18, 1e+19, 1e+20, 1e+21], "seebeck_coefficient_microvolt_per_K": {"300 K": [-585, -389, -208, -68], "600 K": [-690, -492, -297, -122], "900 K": [-742, -543, -346, -159]}, "seebeck_coefficient_with_scattering_by_density_of_states_microvolt_per_K": {"300 K": [-485, -290, -120, -38], "600 K": [-608, -411, -221, -75], "900 K": [-674, -476, -281, -107]}, "seebeck_coefficient_by_axis_microvolt_per_K": {"best conducting": {"300 K": [-604, -408, -227, -84], "600 K": [-712, -513, -318, -137], "900 K": [-757, -558, -361, -169]}, "second": {"300 K": [-562, -365, -181, -12], "600 K": [-642, -444, -247, -62], "900 K": [-690, -491, -294, -108]}, "third": {"300 K": [-555, -359, -176, -24], "600 K": [-646, -448, -253, -80], "900 K": [-708, -510, -314, -139]}}, "conductivity_over_relaxation_time_1e18_per_ohm_m_s": {"300 K": [0.022, 0.21, 2.0, 14], "600 K": [0.016, 0.16, 1.5, 12], "900 K": [0.013, 0.13, 1.2, 11]}, "conductivity_over_relaxation_time_by_axis_1e18_per_ohm_m_s": {"best conducting": {"300 K": [0.037, 0.37, 3.7, 32], "600 K": [0.033, 0.33, 3.2, 29], "900 K": [0.028, 0.28, 2.8, 26]}, "second": {"300 K": [0.019, 0.19, 1.7, 7.2], "600 K": [0.01, 0.1, 0.96, 5.3], "900 K": [0.0064, 0.064, 0.61, 4.1]}, "third": {"300 K": [0.0085, 0.084, 0.73, 3.2], "600 K": [0.0046, 0.046, 0.43, 2.5], "900 K": [0.003, 0.03, 0.29, 2.1]}}, "fermi_level_above_the_conduction_band_bottom_eV": {"300 K": [-0.1, -0.04, 0.03, 0.14], "600 K": [-0.28, -0.16, -0.04, 0.12], "900 K": [-0.49, -0.31, -0.13, 0.08]}, "conductivity_mass_in_electron_masses": {"300 K": [1.3, 1.3, 1.4, 2.0], "600 K": [1.8, 1.8, 1.8, 2.3], "900 K": [2.2, 2.2, 2.3, 2.7]}, "seebeck_mass_in_electron_masses": {"300 K": [2.0, 2.1, 2.2, 2.3], "600 K": [2.3, 2.3, 2.3, 2.3], "900 K": [2.3, 2.3, 2.3, 2.2]}, "highest_power_factor_over_relaxation_time_1e10_W_per_m_K2_s": {"300 K": 10, "600 K": 20, "900 K": 27}, "doping_at_that_power_factor_per_cm3": {"300 K": 3e+20, "600 K": 5e+20, "900 K": 8e+20}, "seebeck_coefficient_at_that_power_factor_microvolt_per_K": {"300 K": -142, "600 K": -168, "900 K": -177}, "gap_of_these_bands_eV": 4.93}, "structure": {"cell": {"a": 5.192, "b": 7.406, "c": 8.219, "beta": 92.52}, "sites": [["Lu", "2e", 0.0325, 0.25, 0.4344], ["Ta", "2a", 0, 0, 0], ["Ta", "4f", 0.4715, 0.0079, 0.6968], ["O", "2e", 0.1049, 0.25, 0.9771], ["O", "2e", 0.3269, 0.25, 0.651], ["O", "2e", 0.4158, 0.25, 0.313], ["O", "4f", 0.1443, 0.5673, 0.7829], ["O", "4f", 0.2557, 0.5461, 0.4669], ["O", "4f", 0.3292, 0.5588, 0.1187]], "relaxed_in": "r²SCAN", "starting_structure": "a calculated one from the Materials Project"}, "ground_state": {"method": "r²SCAN", "program": "dft", "energy_above_hull_meV_per_atom": 5, "magnetic_order": "none"}, "notes_on_the_results": {"notes": ["The bands are r²SCAN's, corrected by a fit to HSE06's own levels at 38 k-points. Near the edges the fit misses a point that is left out of it by about 5 meV, on average.", "The bands have a gap of 4.93 eV, against a gap of 3.88 eV in r²SCAN with spin–orbit coupling.", "Within 0.3 eV of their bottom, the conduction bands have minima at the zone-boundary point k = (0, 0, 0.5) (one valley), at the zone-boundary point k = (0.5, 0, 0) (one valley, 0.03 eV higher), at a point near k = (0.04, 0, 0.27) (2 valleys, 0.25 eV higher), at the zone-boundary point k = (0.5, 0, 0) (one valley, 0.25 eV higher) and further off at other points. Here k is in the reciprocal axes of the conventional cell. Valleys with a barrier of under 15 meV between them count as one. Where two bands cross, the interpolation can make the crossing look like a valley.", "The sums count the calculated bands' states within 1.2 eV of the band edges, with BoltzTraP2's limit on the Fermi function's argument (fd._FD_XMAX) set to 60. For the second set, our script finds the mean squared velocity at each energy in bins of 0.005 meV, on up to eight randomly shifted k-meshes.", "BoltzTraP2 interpolated the bands from 812 k-points that symmetry leaves distinct, and misses further points near the edges by about 2 meV. The crystal's lattice planes lie up to 8.2 Å apart, so each k-point near a band edge was put on a line of 12 across the zone, at right angles to those planes. As a check, the sums were repeated with lines of half as many, and with a Fourier series that is smoother from one line to the next, each time with other random shifts. That changes the given tables of Seebeck coefficients and conductivities by 2% or less, with a coefficient's size taken as at least 86 μV/K and at most 500.", "The remaining notes are on the crystal's structure and ground state.", "Learned potentials relaxed some other structures of this formula and put them higher, and DFT didn't calculate them, so one may still be lower."]}, "run_times": {"this_property": ["r²SCAN+SOC single point with band energies, 8 runs (26 atoms, 36 k-points): from 17 s (bands at 6 k-points) to 58 s (bands at 64 k-points) on 16 vCPUs (AMD EPYC), summing to 5.7 min.", "Gaussian-process model of a hybrid's correction to the bands, 3 runs: 2 to 3 s each on 4 vCPUs (AMD EPYC), summing to 8 s.", "HSE06+SOC single point with band energies, 5 runs (26 atoms, 18 k-points, bands at 6 k-points, light settings): 93 s to 1.7 min each on 32 vCPUs (AMD EPYC), summing to 8.3 min.", "r²SCAN+SOC single point with band energies, 8 runs (26 atoms, 36 k-points): from 78 s to 6.4 min (both of those: bands at 64 k-points) on 16 vCPUs (Intel Xeon), summing to 26 min.", "BoltzTraP2, band interpolation and Boltzmann transport, 3 runs (26 atoms, 23 bands): from 26 s to 48 s (both of those: 812 irreducible k-points) on 4 vCPUs, summing to 2.0 min.", "BoltzTraP2, band interpolation and search for valleys (26 atoms, 23 bands, 307 irreducible k-points): 4 s on 4 vCPUs (AMD EPYC).", "Together these used 13 vCPU-hours."]}}